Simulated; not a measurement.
{"formula": "Cd2SnO4", "space_group": "Pbam", "property": "the gap in a hybrid that is tuned to an exact condition in this crystal", "method": {"name": "an optimally tuned hybrid, starting from the crystal as relaxed in r²SCAN", "program": "Our DFT code; Quantum ESPRESSO 7.5 and the patched development version 8.0dev_s227 for the tuning; Wannier90 4.0.3", "run_in": "an optimally tuned hybrid with spin–orbit coupling", "in_general": "It is a PBE-based variant of Wing et al.'s hybrid (arXiv:2012.03278). Exact exchange has a share 1/ε∞ at long range. At short range it is tuned until removing an electron from a valence Wannier function costs its level's depth. Elements beyond Ni bring spin–orbit coupling. On 16 simple solids' measured cells, ours missed measured gaps by 0.13 eV on average, 0.4 at worst, allowing for omitted zero-point motion. Quantum ESPRESSO gives the energies, Wannier90 the function, pydefect the images' term and our DFT code the bands. Our own scripts find the share and the function's level and spread, and take spin–orbit coupling and off-mesh edges from a simpler hybrid.", "caveats": ["With r²SCAN's permittivity in place of a hybrid's, this version's gaps lay 0.1 eV under the published method's on average in 16 solids, and 0.3 eV under at most."]}, "notes": ["The crystal as relaxed in r²SCAN was calculated, with no atom moved, in a hybrid based on PBE whose share of exact exchange changes smoothly with the distance between electrons, from one value to another, and is half-way at 1.3 Å. That distance, set by a range parameter of 0.2 per bohr, is held fixed. Quantum ESPRESSO and Wannier90 tuned the share, and our DFT code gave the bands.", "The share at short range was tuned on a Wannier function of the topmost isolated valence bands (11 per formula unit), the one whose mean level was highest in a first trial. Its centre is at O, and its spread is 1.99 Å²."], "structure": {"cell": {"a": 5.586, "b": 9.935, "c": 3.2}, "sites": [["Cd", "4g", 0.06, 0.3233, 0], ["Sn", "2b", 0, 0, 0.5], ["O", "4g", 0.2343, 0.0408, 0], ["O", "4h", 0.1361, 0.8082, 0.5]], "relaxed_in": "r²SCAN", "starting_structure": "a measured one from the Crystallography Open Database"}, "values": {"band_gap_by_the_optimally_tuned_hybrid_in_eV": 2.38, "excess_of_the_least_direct_gap_over_the_band_gap_by_the_optimally_tuned_hybrid_in_eV": 0.03, "tuned_share_of_exact_exchange_at_short_range_in_%": 20.9, "spread_of_the_Wannier_function_that_it's_tuned_on_in_Å²": 1.99}, "notes_on_the_results": {"notes": ["At long range the share is 21.2%, the inverse of the electronic permittivity, which by perturbation theory in r²SCAN is 4.72, the mean of the principal values 4.68, 4.72 and 4.76.", "In exact theory, taking an electron out of the highest filled level costs just that level's depth. A solid's bands are too spread out to show whether a hybrid obeys this, so it is asked of the function. In a cell of 56 atoms, with 0.48 eV added for the hole's periodic images, taking the electron out cost 0.10 eV more than the depth at a share of 18%, and 0.24 eV less than the depth at a share of 28%. A straight line through those gives the tuned share, 20.9%. An error of a tenth in the images' term would move that by 1.4 points.", "Band gap in the tuned hybrid, with spin–orbit coupling: 2.38 eV, indirect, from the zone-boundary point k = (0, 0, 0.5) to Γ. The least direct gap is 2.41 eV, at Γ. Without the coupling the band gap is the same. The change that the coupling makes was found on a coarser k-mesh. Here k is in the reciprocal axes of the conventional cell."]}, "run_times": {"this_calculation": ["Our DFT code, r²SCAN DFPT permittivity and Born charges with their ground state (14 atoms, 120 k-points, further k-points of its own for the field's response): 5.5 min on 4 vCPUs (Intel Xeon 6975P-C).", "pydefect, image-charge correction: 2 s on 4 vCPUs (AMD EPYC).", "Our DFT code, PBE-based global hybrid single point with band energies, 2 runs (14 atoms): 59 s (72 k-points, bands at 4 k-points) and 2.1 min (135 k-points, bands at 7 k-points) on 16 vCPUs (AMD EPYC).", "Our DFT code, range-separated hybrid single point, 2 runs (14 atoms): 28 s (72 k-points) and 46 s (135 k-points) on 16 vCPUs (AMD EPYC).", "Our DFT code, r²SCAN+SOC single point with band energies (14 atoms, 36 k-points, with a search for the band edges over many further k-points): 17 s on 16 vCPUs (AMD EPYC).", "Our DFT code, PBE-based global hybrid+SOC single point with band energies (14 atoms, 72 k-points, bands at 1 k-point): 3.9 min on 32 vCPUs (Intel Xeon)."]}}